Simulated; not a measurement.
{"formula": "Rb3AgCu2F9", "space_group": "P-1", "property": "magnetic ground state among collinear orders", "method": {"name": "r²SCAN+U (U = 3 eV on Cu)", "program": "dft", "known_error": "It can choose the wrong order, or give one to a crystal that really has none, and on three antiferromagnets of divalent Cu in our tests, r²SCAN with a U made the strongest coupling 1.3 to 1.9 times the measured one. Its competing phases and elements may have used any of our builds. Put on one zero, their energies agreed within 0.13 meV per atom in nine of ten, but about one magnetic run in fifty ended in another state."}, "notes": ["The moments are spins alone, and a site's is that within a sphere whose radius is about 0.4 of its atom's shortest bond.", "A label such as F3 counts that element's sites, in the structure's order.", "Where Cu is beyond divalent, the gap and the moments can be false: r²SCAN with a U gave both to LaCuO₃, whose films are paramagnetic metals (Wang et al., arXiv:2504.07369, 2025).", "With a U, an order of the d orbitals can distort a crystal far more than it really does."], "caution": "Some of these results are doubtful; see the notes after them.", "structure": {"cell": {"a": 5.847, "b": 5.929, "c": 7.289, "alpha": 88.79, "beta": 89.39, "gamma": 60.69}, "sites": [["Rb", "1a", 0, 0, 0], ["Rb", "2i", 0.3455, 0.3252, 0.6658], ["Ag", "1b", 0, 0, 0.5], ["Cu", "2i", 0.3203, 0.3412, 0.154], ["F", "1c", 0, 0.5, 0], ["F", "1d", 0.5, 0, 0], ["F", "1e", 0.5, 0.5, 0], ["F", "2i", 0.1492, 0.1892, 0.3189], ["F", "2i", 0.1489, 0.6774, 0.3251], ["F", "2i", 0.3916, 0.8006, 0.6883]], "relaxed_in": "r²SCAN+U (U = 3 eV on Cu)", "starting_structure": "a calculated one from the Alexandria database"}, "values": {"magnetic_order": "antiferromagnetic", "kind_of_order_is_decided_in_this_method": true, "net_moment_μB_per_formula_unit": 0.0, "site_moments_μB": {"Ag": [0.48, -0.48], "Cu": [0.79, -0.79], "F3": [0.05, -0.05], "F5": [0.1, -0.1], "F6": [0.07, -0.07], "F4": [0.04, -0.04]}, "list_of_orders": [{"order": "the ground state's order (spins opposed in all of the Cu–Cu pairs at 3.97 Å, half at 4.14 Å, half of the Ag–Cu pairs at 4.22 Å and none at 4.29 Å)", "energy_meV_per_magnetic_atom": -27}, {"order": "spins opposed in all of the Cu–Cu pairs at 3.97 Å, half at 4.14 Å, half of the Ag–Cu pairs at 4.22 Å and all at 4.29 Å", "energy_meV_per_magnetic_atom": -21}, {"order": "spins opposed in none of the Cu–Cu pairs at 3.97 Å, half at 4.14 Å, half of the Ag–Cu pairs at 4.22 Å and none at 4.29 Å", "energy_meV_per_magnetic_atom": -14.9}, {"order": "spins opposed in all of the Cu–Cu pairs at 3.97 Å, all at 4.14 Å, all of the Ag–Cu pairs at 4.22 Å and all at 4.29 Å", "energy_meV_per_magnetic_atom": -9.4}, {"order": "parallel spins", "energy_meV_per_magnetic_atom": 0}, {"order": "Ag opposed to Cu (spins opposed in none of the Cu–Cu pairs at 3.97 Å, none at 4.14 Å, all of the Ag–Cu pairs at 4.22 Å and all at 4.29 Å)", "energy_meV_per_magnetic_atom": 2.3}]}, "ground_state": {"method": "r²SCAN+U", "program": "dft", "energy_above_hull_meV_per_atom": 21}, "notes_on_the_results": {"notes": ["By their coarse meshes of k-points, the list's energies can be several meV off.", "The crystal's relaxation began in space group P-3m1 with 15 atoms in the primitive cell, and didn't keep that symmetry.", "Spins are opposed in all of the Cu–Cu pairs at 3.96 Å and in none at 4.07 Å. The spins form (110) layers 1.7 Å apart, three up and three down. The pairs that F bridges at over 140° are Cu–F–Cu at 3.96 to 4.22 Å (180°), 2/3 opposed; and Ag–F–Cu at 4.17 Å (175°) and 4.28 Å (176 to 177°), 1/3 opposed.", "This is the lowest state found from 14 collinear starts. The list's distances and energies, per Ag or Cu atom, are from rougher runs with fewer k-points, on the structure relaxed from parallel spins. With the two compared states relaxed and with the full k-points, this state lies 30 meV per Ag or Cu atom below parallel spins. The list leaves out further states, from −13.5 up. In the list, the state at +2.3 is a metal.", "The electrons with a U may settle in several states, and this is the lowest that a search found in this cell. The orbitals with a U have less symmetry than the starting structure, and the atoms were free to follow. A run that starts from free atoms' orbitals, with high parallel spins, ends instead in a metal. That lies 13 meV per atom above the lowest state that a search of the orbitals finds, with both on a starting guess that a learned potential had relaxed and DFT hadn't.", "The crystal has moments on Ag, which has no U, and in our tests on such compounds the gap in r²SCAN+U was typically a third of HSE06's."]}}